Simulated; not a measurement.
{"formula": "Y6Ag2Zn", "space_group": "Immm", "property": "plasma frequency and Fermi velocity", "method": {"name": "r²SCAN", "program": "The DFT code and BoltzTraP2 26.3.1", "known_error": "In our tests on 28 metals, its plasma frequencies missed the measured ones by 13% in the median and were mostly too high, most of all in the magnets Fe and FeSn, at 1.7 and 2.6 times the measured."}, "notes": ["BoltzTraP2 interpolated the bands from 3736 irreducible k-points. The sums over the Fermi surface are at 300 K, without spin–orbit coupling. The plasma frequency is Drude's, unscreened. All electrons are taken to have one mean free path λ, which isn't calculated. Correlations that make electrons heavier are left out."], "values": {"plasma_frequency_eV": 1.81, "rms_fermi_velocity_1e5_m_per_s": 1.88, "resistivity_times_mean_free_path_1e-16_ohm_m2": 30.4, "lowest_plasma_frequency_eV": 1.56, "highest_plasma_frequency_eV": 2.02, "resistivity_times_mean_free_path_along_best_axis_1e-16_ohm_m2": 24.6, "resistivity_times_mean_free_path_along_worst_axis_1e-16_ohm_m2": 40.2}, "structure": {"cell": {"a": 9.76, "b": 10.05, "c": 10}, "sites": [["Y", "8l", 0, 0.1723, 0.2189], ["Y", "8m", 0.3248, 0, 0.2673], ["Y", "8n", 0.3072, 0.2463, 0], ["Ag", "4e", 0.1464, 0, 0], ["Ag", "4g", 0, 0.3661, 0], ["Zn", "2b", 0, 0.5, 0.5], ["Zn", "2c", 0.5, 0.5, 0]], "relaxed_in": "r²SCAN", "starting_structure": "a calculated one from the Alexandria database"}, "ground_state": {"method": "r²SCAN", "program": "dft", "energy_above_hull_meV_per_atom": 58, "magnetic_order": "none"}, "notes_on_the_results": {"notes": ["The plasma frequency is 2.02 eV along c, 1.82 along b and 1.56 along a, with a root mean square of 1.81. On their own k-mesh, these sums have 0.97 states per eV and atom at the Fermi level.", "The resistivity times λ is 24.6 × 10⁻¹⁶ Ω m² along c, 30.1 along b and 40.2 along a, with a harmonic mean of 30.4."]}, "run_times": {"this_property": ["r²SCAN single point with band energies, 13 runs (18 atoms, 96 k-points): from 25 s (bands at 38 k-points) to 6.3 min (bands at 1,245 k-points) on 16 vCPUs, summing to 24 min.", "BoltzTraP2, band interpolation and Boltzmann transport, 5 runs (18 atoms, 12 bands): from 3 s (38 irreducible k-points) to 16 s (1,245 irreducible k-points) on 4 vCPUs (AMD EPYC), summing to 34 s.", "BoltzTraP2, band interpolation and Boltzmann transport (18 atoms, 12 bands, 3,736 irreducible k-points): 46 s on 32 vCPUs (Intel Xeon).", "Together these used 6.9 vCPU-hours."]}}